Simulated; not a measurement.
{"formula": "MgPdAu2", "space_group": "P4/mmm", "property": "electron–phonon coupling and superconductivity", "method": {"name": "Harmonic phonons and their coupling to the electrons by linear response in PBEsol, with spin–orbit coupling, and then the isotropic Eliashberg equations, with an assumed μ* of 0.13, the conventional value (arXiv:cond-mat/9604124), which we take at the phonons' root mean square energy", "program": "dft", "known_error": "In our tests on 11 heavy superconductors it gave 0.4 to 3.4 times the measured transition temperatures, and typically 0.8 times."}, "notes": ["The mesh of phonons stands for a supercell 12 Å wide. The electrons' smearing of 0.4 eV, with which the phonons were calculated, can hide a weak charge-density wave. For the sums over the Fermi surface, the phonons and their coupling were interpolated onto a much denser mesh.", "A transition temperature of zero means that none was found down to 0.1 K.", "It's in PBEsol since we don't run r²SCAN's linear response with spin–orbit coupling."], "caution": "Some of these results are doubtful; see the notes after them.", "values": {"electron_phonon_coupling_lambda": 0.13, "lambda_by_the_element_that_moves": {"Mg": 0.01, "Pd": 0.03, "Au": 0.09}, "three_lowest_branches_share_of_lambda_percent": 49, "most_strongly_coupled_share_of_the_zone_that_gives_half_of_lambda_percent": 26, "superconducting_temperature_K": 0.0, "superconducting_temperature_at_other_mu_star_K": {"0.10": 0, "0.16": 0}, "superconducting_temperature_anisotropic_K": 0.0, "sommerfeld_coefficient_with_phonon_enhancement_mJ_per_K2_per_mol_of_formula_units": 2.1, "states_of_both_spins_at_fermi_level_per_eV_per_atom": 0.2, "plasma_energy_eV": 4.7, "root_mean_square_fermi_speed_1e6_m_per_s": 0.84, "coupling_weighted_logarithmic_mean_phonon_energy_meV": 11, "coupling_weighted_root_mean_square_phonon_energy_meV": 15, "lambda_times_mean_square_phonon_energy_meV2": 28, "phonon_energy_below_which_half_of_lambda_lies_meV": 11, "highest_phonon_energy_meV": 34}, "structure": {"cell": {"a": 4.019, "c": 4.051}, "sites": [["Mg", "1a", 0, 0, 0], ["Pd", "1c", 0.5, 0.5, 0], ["Au", "2e", 0, 0.5, 0.5]], "relaxed_in": "r²SCAN", "starting_structure": "a calculated one from the Alexandria database"}, "ground_state": {"method": "r²SCAN", "program": "dft", "energy_above_hull_meV_per_atom": 0, "magnetic_order": "none"}, "notes_on_the_results": {"notes": ["The values aren't for the structure given, but for the one to which it relaxes again in PBEsol without spin–orbit coupling, where its volume is 2.1% smaller.", "With an eighth of the points on the mesh for the Fermi surface, λ comes out 2% lower. The full mesh's density of states is within 3% of the converged one. The phonons' own mesh wasn't refined. The phonons were calculated directly at none of the wavevectors that would double the primitive cell, so an instability there could be missed."]}, "run_times": {"this_property": ["PBEsol single point (4 atoms, 128 k-points): 5 s on 4 vCPUs (Intel Xeon).", "PBEsol relaxation, 2 runs (4 atoms): 10 s (588 k-points, 5 steps) and 34 s (3,168 k-points, 6 steps) on 4 vCPUs (Intel Xeon).", "PBEsol+SOC DFPT electron–phonon coupling with its ground state, Boltzmann resistivity and Eliashberg equations (4 atoms, 9×9×9 k-mesh, 3×3×3 q-mesh, 22×22×22 fine k- and q-mesh): 13 min on 60 vCPUs (Intel Xeon).", "Together these used 13 vCPU-hours."]}}